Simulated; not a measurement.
{"material": "amorphous Hf₆₁Al₂₃Ti₁₆ oxide", "family": "amorphous high-κ oxides", "design": {"base": "Hf", "second": "Ti", "second_percent": 16, "third": "Al", "third_percent": 23, "fourth": null, "fourth_percent": 0, "nitrogen": 0}, "nominal_atomic_percent": {"Al": 7.97, "Hf": 21.14, "O": 65.34, "Ti": 5.55}, "method": "One cell of this glass, which learned potentials quenched from the melt and DFT then relaxed. One cell's values scatter about the glass's. Springs kept the hot anions from pairing. So fast a quench leaves more disorder than a real glass has, and the composition may really crystallise or unmix. VASP then calculated the cells in r²SCAN+rVV10 at one k-point, without spin. A cell counts as relaxed if no force is over 0.15 eV/Å. A learned potential proposes how the ions follow a strain or a field, and directions in which it slides are pinned. That can leave one cell's modulus a fifth too high. The moduli are Voigt's averages, an upper bound. Neighbours are counted within 1.32 times the cation's usual distance to its three nearest anions, and their means are over the cations. The mean bond length averages each kind of bond's median. The formation energy is from the elements' crystals and molecules, whose runs had their own cutoff and k-meshes, with no correction. The electrons' responses are plain r²SCAN's. The spectrum is of independent electrons on a finer mesh, with the empty bands raised by HSE06's shift. Tauc's line is fitted where α is 30,000 to 200,000 per cm, and no gap is given where it ends well below the cells' lowest transitions. The index is at 633 nm, from ε∞ in a finite field, with that spectrum's dispersion.", "check_against_measurements": {"summary": "Against measurements on dense films and bulk glasses of oxides and oxynitrides, this method's mean error, and its root-mean-square error in a change, were: density 1% low and 5% (45 cases); Young's modulus 18% low and 21% (29 cases); index 1% high and 3% (34 cases); dielectric constant κ 3% low and 37% (76 cases); Tauc gap 13% low and 23% (31 cases, and 1 with no value). Over amorphous materials of all sorts, they were 1% high and 2% for 50 bond lengths, and 1% high and 13% for 53 coordination numbers. No formation energy or thermal conductivity was compared.", "properties": {"density": {"bar": "met", "least_change_taken_as_resolved": "12%"}, "Young's modulus": {"bar": "missed, with an error in a change of 21% (23% among films), against a bar of 11% and 64% for predicting no change", "least_change_taken_as_resolved": "26%"}, "refractive index": {"bar": "missed, with an error in a change of 4.1% among films, against a bar of 3.5% and 19% for predicting no change", "least_change_taken_as_resolved": "7%"}, "dielectric constant κ": {"bar": "missed, with an error in a change of 37% (45% among films), against a bar of 15% and 90% for predicting no change", "least_change_taken_as_resolved": "57%"}, "Tauc gap": {"bar": "missed, with an error in a change of 23%, against a bar of 9% and 39% for predicting no change", "least_change_taken_as_resolved": "26%"}, "mean bond length": {"bar": "missed, with an error in a change of 2.7% among films, against a bar of 2% and 22% for predicting no change", "least_change_taken_as_resolved": "4%"}, "mean coordination number": {"bar": "missed, with an error in a change of 13% (15% among films), against a bar of 10% and 69% for predicting no change", "least_change_taken_as_resolved": "17%"}}}, "atoms_in_the_cell": {"Al": 8, "Hf": 22, "O": 66, "Ti": 5}, "density_g_per_cm3": 7.492, "youngs_modulus_gpa": 144.897, "mean_coordination": 5.771, "mean_bond_length_angstrom": 2.028, "formation_energy_ev_per_atom": -3.561, "bulk_modulus_gpa": 136.97, "shear_modulus_gpa": 54.732, "failures": [], "structure_from_the_learned_potential": {"cubic_cell_side_angstrom": 10.642, "positions_angstrom": {"Al": [[8.013, 5.411, 3.153], [2.516, 1.665, 1.977], [8.728, 4.167, 5.931], [10.608, 8.625, 8.772], [6.118, 8.705, 1.485], [0.201, 6.627, 6.377], [6.823, 2.043, 6.604], [3.181, 6.91, 1.502]], "Hf": [[7.474, 9.727, 8.175], [4.915, 10.489, 6.314], [4.456, 2.576, 4.507], [5.046, 6.313, 3.918], [10.625, 2.192, 0.077], [6.301, 6.199, 7.443], [2.268, 1.059, 8.908], [3.582, 9.466, 3.541], [10.357, 10.448, 3.636], [5.381, 0.729, 0.697], [3.109, 5.628, 9.471], [8.069, 6.207, 0.351], [1.787, 10.056, 6.146], [10.464, 3.084, 3.566], [3.912, 8.842, 9.252], [7.106, 0.655, 3.652], [7.822, 2.181, 9.625], [8.782, 10.03, 0.514], [4.842, 3.07, 8.914], [1.784, 3.658, 6.737], [5.17, 3.899, 1.709], [10.195, 1.357, 7.04]], "O": [[6.968, 0.182, 9.919], [1.284, 4.904, 8.792], [2.433, 8.472, 1.925], [9.964, 5.949, 10.48], [8.774, 1.454, 0.667], [5.479, 4.343, 3.791], [8.433, 9.564, 4.147], [10.314, 7.06, 8.027], [8.572, 2.492, 6.422], [3.154, 7.061, 4.144], [1.748, 5.679, 6.234], [8.963, 8.988, 9.387], [9.661, 7.108, 5.139], [7.263, 5.014, 6.343], [8.776, 4.204, 4.151], [3.882, 7.17, 10.512], [4.766, 5.089, 8.279], [9.283, 6.186, 2.207], [10.002, 4.916, 6.894], [4.891, 6.608, 5.96], [7.129, 6.746, 3.972], [3.563, 0.718, 4.839], [1.306, 8.081, 6.23], [1.602, 9.796, 4.052], [7.046, 4.99, 1.66], [7.583, 8.048, 0.835], [2.924, 3.032, 8.335], [4.306, 5.709, 2.098], [0.463, 2.158, 8.759], [0.077, 0.11, 0.002], [6.729, 2.956, 8.15], [0.274, 2.902, 5.508], [10.392, 10.567, 5.665], [10.371, 3.643, 1.476], [4.258, 1.245, 9.711], [5.095, 9.375, 0.239], [1.967, 1.983, 0.321], [5.651, 10.055, 4.376], [3.597, 8.996, 5.634], [6.459, 2.138, 4.869], [0.639, 10.074, 8.004], [6.966, 10.266, 1.828], [3.511, 2.941, 2.651], [6.977, 0.217, 6.602], [3.277, 3.683, 5.547], [0.799, 8.101, 10.239], [1.896, 5.842, 0.839], [4.97, 1.83, 6.861], [9.071, 1.416, 3.532], [5.539, 9.142, 8.054], [4.114, 4.196, 10.571], [7.354, 6.107, 9.172], [8.756, 0.807, 8.379], [3.674, 0.297, 2.013], [0.793, 4.858, 3.344], [2.525, 10.006, 10.17], [7.532, 8.032, 6.781], [9.247, 3.603, 9.589], [3.206, 7.275, 8.096], [0.924, 1.46, 2.793], [6.127, 2.691, 0.048], [1.689, 1.415, 6.827], [10.142, 9.366, 1.925], [5.863, 1.867, 2.428], [5.036, 8.098, 2.69], [3.28, 10.277, 7.715]], "Ti": [[1.233, 9.325, 0.72], [10.177, 5.23, 8.804], [2.979, 7.118, 6.017], [0.308, 5.396, 1.713], [8.156, 7.968, 5.025]]}}, "structure_relaxed_by_dft": {"cubic_cell_side_angstrom": 10.642, "positions_angstrom": {"Al": [[8.009, 5.405, 3.146], [2.507, 1.665, 1.968], [8.725, 4.176, 5.934], [10.611, 8.616, 8.782], [6.136, 8.712, 1.501], [0.206, 6.615, 6.373], [6.825, 2.036, 6.617], [3.17, 6.905, 1.502]], "Hf": [[7.477, 9.724, 8.174], [4.912, 10.499, 6.32], [4.458, 2.588, 4.46], [5.052, 6.311, 3.908], [10.621, 2.2, 0.072], [6.273, 6.229, 7.44], [2.265, 1.051, 8.914], [3.589, 9.469, 3.548], [10.358, 10.434, 3.649], [5.372, 0.726, 0.698], [3.129, 5.638, 9.454], [8.073, 6.232, 0.347], [1.784, 10.054, 6.157], [10.449, 3.071, 3.564], [3.924, 8.85, 9.258], [7.106, 0.655, 3.665], [7.819, 2.175, 9.626], [8.778, 10.039, 0.515], [4.843, 3.052, 8.89], [1.787, 3.639, 6.74], [5.179, 3.907, 1.675], [10.188, 1.361, 7.032]], "O": [[6.976, 0.178, 9.924], [1.309, 4.889, 8.786], [2.439, 8.468, 1.931], [9.954, 5.958, 10.451], [8.778, 1.462, 0.67], [5.491, 4.344, 3.775], [8.434, 9.556, 4.141], [10.327, 7.052, 8.025], [8.565, 2.497, 6.414], [3.148, 7.062, 4.131], [1.76, 5.675, 6.231], [8.968, 8.988, 9.385], [9.658, 7.102, 5.139], [7.284, 5.046, 6.376], [8.771, 4.204, 4.152], [3.865, 7.177, 10.515], [4.753, 5.069, 8.243], [9.283, 6.178, 2.202], [10.023, 4.909, 6.886], [4.885, 6.618, 5.943], [7.13, 6.735, 3.962], [3.588, 0.73, 4.842], [1.305, 8.072, 6.22], [1.609, 9.816, 4.055], [7.051, 4.995, 1.645], [7.617, 8.077, 0.863], [2.918, 3.002, 8.333], [4.31, 5.714, 2.088], [0.45, 2.15, 8.748], [0.081, 0.112, 0.001], [6.744, 2.971, 8.15], [0.269, 2.897, 5.51], [10.381, 10.553, 5.676], [10.365, 3.643, 1.491], [4.256, 1.23, 9.719], [5.113, 9.365, 0.242], [1.96, 1.98, 0.316], [5.651, 10.043, 4.383], [3.59, 9.002, 5.634], [6.432, 2.123, 4.887], [0.645, 10.062, 8.012], [6.964, 10.285, 1.838], [3.51, 2.947, 2.618], [6.984, 0.214, 6.599], [3.278, 3.659, 5.543], [0.792, 8.099, 10.26], [1.889, 5.833, 0.844], [4.983, 1.815, 6.927], [9.069, 1.41, 3.542], [5.544, 9.136, 8.051], [4.132, 4.207, 10.551], [7.239, 6.204, 9.215], [8.749, 0.811, 8.376], [3.662, 0.298, 2.013], [0.796, 4.849, 3.362], [2.526, 9.999, 10.176], [7.528, 8.038, 6.773], [9.246, 3.61, 9.593], [3.225, 7.282, 8.093], [0.923, 1.456, 2.8], [6.121, 2.676, 0.043], [1.681, 1.407, 6.821], [10.147, 9.382, 1.927], [5.852, 1.877, 2.437], [5.048, 8.104, 2.699], [3.281, 10.277, 7.718]], "Ti": [[1.238, 9.331, 0.73], [10.202, 5.216, 8.804], [2.975, 7.116, 5.997], [0.315, 5.397, 1.741], [8.148, 7.961, 5.02]]}}, "run_times": ["melt and quench on the learned potential PET-MAD-S 1.6 (with VASP's single points, to correct its pressure), 6 runs (98 to 101 atoms): 9,953 to 17,351 s each on 4 vCPUs (AMD EPYC).", "r²SCAN+rVV10 relaxation in VASP, 6 runs (98 to 101 atoms): 328 to 1,413 s each on 16 vCPUs (AMD EPYC, Intel Xeon).", "r²SCAN response to a field in VASP, 4 runs (98 to 101 atoms): 847 to 1,923 s each on 16 vCPUs (AMD EPYC, Intel Xeon).", "r²SCAN+rVV10 force constants in VASP, 4 runs (98 to 101 atoms): 601 to 1,578 s each on 16 vCPUs (AMD EPYC).", "r²SCAN+rVV10 elastic constants in VASP, 6 runs (98 to 101 atoms): 719 to 2,538 s each on 16 vCPUs (AMD EPYC, Intel Xeon).", "HSE06 levels in VASP, 4 runs (98 to 101 atoms): 141 to 320 s each on 16 vCPUs (AMD EPYC, Intel Xeon).", "r²SCAN optical spectrum in VASP, 4 runs (98 to 101 atoms): 606 to 1,064 s each on 16 vCPUs (AMD EPYC, Intel Xeon)."]}